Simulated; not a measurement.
{"formula": "Ti2VS6", "space_group": "P-1", "property": "magnetic moments under pressure", "method": {"name": "r²SCAN+rVV10, from cells of slightly less and more volume with the shape and atoms relaxed, at 0 K", "program": "dft", "known_error": "In our tests of r²SCAN on three strongly magnetic metals, the net moment's fall with pressure was within 12% of the measured one in two of them, but three times too small in YFe₂, and in 29 crystals whose d ln m/d ln V was 1 or more, another meta-GGA found no magnetic order in half, and typically differed by a factor of two in the rest."}, "notes": ["Its molecules, chains or layers are only weakly bound to one another, so the modulus, and any slope per GPa, is rough.", "The remaining notes are on the crystal's structure and ground state.", "r²SCAN+rVV10 can give a metal moments that are too large, or that the real one lacks, and can choose the wrong order."], "caution": "The crystal's structure or ground state is in some doubt; see the notes after the results.", "structure": {"cell": {"a": 6.671, "b": 6.741, "c": 8.183, "alpha": 90.27, "beta": 107.27, "gamma": 104.8}, "sites": [["Ti", "2i", 0.1617, 0.4073, 0.1598], ["Ti", "2i", 0.1761, 0.9216, 0.1823], ["V", "2i", 0.4928, 0.7244, 0.4934], ["S", "2i", 0.1061, 0.901, 0.8601], ["S", "2i", 0.1101, 0.4046, 0.862], ["S", "2i", 0.225, 0.4317, 0.478], ["S", "2i", 0.2383, 0.9326, 0.475], ["S", "2i", 0.4442, 0.2364, 0.1981], ["S", "2i", 0.447, 0.7354, 0.2017]], "relaxed_in": "r²SCAN+rVV10", "starting_structure": "a calculated one from the Alexandria database"}, "values": {"log_moment_slope_with_log_volume": 0.13, "hydrostatic_bulk_modulus_GPa": 32.7}, "ground_state": {"method": "r²SCAN+rVV10", "program": "dft", "energy_above_hull_meV_per_atom": 26, "magnetic_order": "ferromagnetic", "kind_of_order_is_decided_in_this_method": false}, "notes_on_the_results": {"notes": ["With 2% less and more volume (steps of 0.02 in ln V), and the shape and atoms relaxed, in the same magnetic order, the pressure changes by +0.72 and −0.59 GPa, which is a bulk modulus of 32.7 GPa. Each 1% of volume changes a by 0.56%, b by 0.14% and c by 0.44%, and the angles too.", "The integral of the spin density's size, which is 0.18 μB per atom, changes by −0.26% when squeezed and by +0.26% when stretched, so d ln m/d ln V is 0.13. The net moment changes by +0.001 and −0.001 μB per formula unit.", "The remaining notes are on the crystal's structure and ground state.", "The crystal's relaxation began in space group C2/m with 9 atoms in the primitive cell, and didn't keep that symmetry.", "The magnetic order is undecided, since an order that lay near or below parallel spins in rougher runs has no final run on this structure.", "The ground state's bands, in r²SCAN+rVV10, touch or overlap only slightly, and that functional can close a real gap."]}, "run_times": {"this_property": ["r²SCAN+rVV10 relaxation in a fixed cell, 11 runs (36 atoms, 140 k-points, spin-polarised): from 3.2 min (3 steps) to 11 min (6 steps) on 16 vCPUs, summing to 72 min."]}}